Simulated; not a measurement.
{"material": "amorphous Ta₄₀Hf₂₈Al₁₆Zr₁₆ oxide", "nominal_atomic_percent": {"Al": 5.13, "Hf": 8.97, "O": 67.95, "Ta": 12.82, "Zr": 5.13}, "how_its_cells_were_made": "The learned potential PET-MAD-S 1.6 cooled 6 melts of about 100 atoms (starting temperature 4500 K) at 98 to 99 K/ps, with its pressure corrected to DFT's, to 45% of their starting temperature, and then to 300 K in a few ps. VASP, in r²SCAN+rVV10 without spin, then relaxed each glass's atoms and volume at 0 K. Springs kept the hot anions from pairing. So fast a quench leaves more disorder than a real glass has, and the composition may really crystallise or unmix.", "cell": "Number 5 of 6. One cell's values scatter about the glass's.", "atoms_in_the_cell": {"Al": 6, "Hf": 9, "O": 67, "Ta": 12, "Zr": 5}, "structure": {"method": "A learned potential's quench, last relaxed in r²SCAN+rVV10 by our DFT code.", "cubic_cell_side_angstrom": 10.878, "positions_angstrom": {"Al": [[10.15, 0.39, 8.84], [4.65, 9.4, 7.63], [9.22, 1.74, 0.71], [1.88, 7.99, 1.33], [5.52, 8.02, 4.69], [8.57, 9.1, 4.9]], "Hf": [[3.14, 6.28, 4.24], [6.54, 2.93, 0.03], [4.76, 1.8, 8.29], [1.99, 4.62, 1.36], [1.33, 2.35, 9.85], [5.62, 4.67, 2.81], [10.84, 5.22, 8.86], [0.2, 1.98, 3.1], [3.4, 9.81, 3.22]], "O": [[8.23, 9.98, 3.16], [8.92, 6.19, 2.45], [6.31, 0.95, 3.9], [6.79, 7.46, 10.48], [2.04, 5.16, 8.52], [2.59, 5.08, 5.73], [9.37, 5.54, 7.49], [4.19, 6.22, 8.24], [9.66, 6.06, 10.35], [5.8, 0.91, 6.58], [3.46, 8.25, 4.43], [10.36, 1.42, 10.23], [9.1, 9.44, 0.35], [1.93, 2.5, 2.27], [1.07, 0.98, 8.35], [5.05, 3.06, 1.59], [2.77, 3.35, 0.08], [8.51, 3.15, 10.6], [6.78, 6.66, 7.71], [5.42, 3.38, 4.29], [3.53, 5.03, 2.63], [3.14, 8.57, 8.3], [0.28, 0.27, 4.36], [10.25, 0.63, 1.79], [3.58, 0.66, 4.4], [8.69, 8.21, 8.95], [3.79, 0.03, 8.18], [10.53, 2.88, 4.71], [6.46, 9.62, 0.72], [5.95, 4.56, 9.83], [4.41, 7.24, 10.41], [5.6, 9.04, 3.09], [7.49, 1.16, 1.15], [1.58, 9.63, 2.33], [6.73, 2.02, 8.63], [6.0, 9.44, 8.78], [1.94, 8.7, 10.42], [7.3, 7.83, 4.94], [0.71, 7.12, 8.8], [9.89, 0.87, 7.12], [8.16, 2.6, 6.33], [2.13, 6.33, 0.26], [0.36, 3.66, 7.47], [0.2, 4.98, 2.11], [2.93, 2.76, 8.58], [10.03, 8.39, 3.84], [5.93, 6.52, 1.95], [1.65, 6.89, 2.92], [1.84, 2.14, 5.99], [0.04, 7.87, 1.28], [2.33, 0.6, 10.5], [1.58, 10.06, 6.83], [9.68, 2.92, 1.98], [8.0, 10.51, 5.86], [0.34, 4.01, 10.49], [5.12, 6.26, 4.36], [4.21, 2.89, 6.55], [4.58, 0.17, 1.97], [10.64, 5.66, 4.87], [3.61, 8.33, 1.66], [4.91, 1.7, 10.33], [8.36, 0.04, 8.9], [0.1, 9.75, 9.11], [7.2, 4.26, 1.57], [5.19, 8.93, 6.12], [8.07, 5.25, 5.29], [9.34, 8.17, 6.28]], "Ta": [[7.55, 9.34, 9.84], [0.7, 0.64, 6.17], [5.41, 8.0, 1.1], [8.18, 6.76, 6.43], [2.34, 3.71, 6.99], [6.67, 10.77, 2.41], [2.03, 10.15, 8.98], [7.76, 0.99, 7.12], [5.78, 6.29, 9.24], [2.67, 6.9, 9.29], [4.95, 1.75, 5.05], [10.55, 6.55, 3.29]], "Zr": [[9.21, 4.7, 1.05], [10.24, 9.61, 2.22], [9.55, 4.05, 5.93], [3.66, 1.72, 1.04], [10.32, 8.04, 10.17]]}}, "density": {"method": "The volume that VASP's r²SCAN+rVV10 gave after the learned potential's quench.", "known_error": "It was 4% from the measured density (root mean square) in 45 oxide glasses and dense films.", "g_per_cm3": 7.05}, "thermal_conductivity": {"method": "Calculated by the harmonic theory of Allen and Feldman, in r²SCAN+rVV10 without spin, by our plane-wave PAW DFT code. That relaxed the cell's atoms again at its volume, to 0.003 eV/Å, and found its force constants by perturbation theory, at 500 eV and Γ. They were interpolated to 4×4×4 wavevectors, with the long-ranged forces of the Born charges. A mode's diffusivity sums its couplings to the others by the heat flux, and we gave that sum's delta function a Gaussian's standard deviation of 1.2 meV, which is four spacings of the lower half of the modes. The modes have Bose–Einstein statistics, and the structure is frozen at every temperature. Anharmonicity, the long free paths of sound waves, any electrons' heat and a film's interfaces are left out.", "known_error": "It usually reads low, and it failed its check on films. For about 55 bulk oxide glasses at room temperature, it gave a median 0.8 of the measured value, and 0.65 to 1.1 for eight in ten. About a quarter of those were measured as diffusivities, which we multiplied by our own heat capacities. For 19 oxide and nitride films the median was 0.8 too, but that range was 0.5 to 1.6, and it predicted the changes between one laboratory's films no better than assuming none. In–Zn and In–Ga–Zn oxides read 0.45 to 0.75, and no oxide of Hf or Zr could be checked. Other temperatures are nearly unchecked, and the cold values can be much lower still, as Si₃N₄'s was at 100 K.", "at_300_k_w_per_m_k": 0.741, "along_x_y_and_z_at_300_k_w_per_m_k": [0.777, 0.773, 0.673], "by_temperature_w_per_m_k": {"100 K": 0.352, "150 K": 0.492, "200 K": 0.6, "250 K": 0.681, "300 K": 0.741, "400 K": 0.82, "500 K": 0.865, "600 K": 0.892}}, "dielectric_response": {"method": "Perturbation theory in r²SCAN+rVV10 by our DFT code, on a shifted 2×2×2 mesh, with the ions' part from the harmonic modes at Γ. One soft mode can dominate that part in a cell.", "known_error": "These weren't themselves checked against measurements. In 356 oxide cells both constants were a median 2% above those of a method in VASP, whose static constant erred by about 25% against measured oxides. That one was 1.6 to 1.8 times too high for five of nine films with much La or Zr, and only 0.4 to 0.6 of the four highest measured constants, those of Nb₂O₅, SrTa₂O₆, LaLuO₃ and a bismuth borate.", "electronic_dielectric_constant": 4.04, "static_dielectric_constant": 15.7, "mean_born_charges_e": {"Al": 3.11, "Hf": 4.9, "O": -2.35, "Ta": 5.68, "Zr": 5.25}}, "run_times": ["r²SCAN+rVV10 relaxation, perturbation theory with a field and Allen–Feldman sums in our DFT code (99 atoms): 678 s on 16 vCPUs (AMD EPYC)."]}